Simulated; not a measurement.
{"formula": "Gd3YO6", "space_group": "R-3", "property": "effective masses", "method": {"name": "r²SCAN without spin–orbit coupling or phonons, as the bare bands' conductivity masses, averaged over each edge's carriers at 300 K", "program": "The DFT code and BoltzTraP2 26.3.1", "known_error": "We have no test on magnets or on bands as narrow as its holes', whose masses depend strongly on the functional, and whose real carriers often hop as small polarons."}, "notes": ["A carrier's mass is the harmonic mean over directions.", "The distance to the next band is the least at one k-point, among the states within 0.1 eV of the edge.", "Spin–orbit coupling on its heavy atoms can change the masses markedly.", "The moments are held in their order, which a real crystal may have lost at 300 K. Another order, even of nearly the same energy, can halve or double a heavy mass.", "Coordinates of k are in the reciprocal axes of the conventional cell.", "The remaining notes are on the crystal's structure and ground state.", "The gap in r²SCAN is typically 20 to 30% too narrow, by our tests.", "r²SCAN can choose the wrong magnetic order, or give one to a crystal that really has none."], "structure": {"cell": {"a": 9.727, "c": 11.405}, "sites": [["Gd", "18f", 0.0386, 0.2658, 0.2096], ["Y", "3a", 0, 0, 0], ["Y", "3b", 0, 0, 0.5], ["O", "18f", 0.0279, 0.1868, 0.8719], ["O", "18f", 0.0269, 0.2168, 0.4036]], "relaxed_in": "r²SCAN", "starting_structure": "a calculated one from the Materials Project"}, "values": {"electron_mass_mₑ": 0.65, "electron_masses_by_direction_mₑ": {"in the ab plane": 0.68, "along c": 0.59}, "electron_density_of_states_mass_mₑ": 0.62, "effective_density_of_conduction_states_at_300_K_per_cm3": 1.2e+19, "conduction_bottom_at": "Γ", "distance_to_the_next_conduction_band_of_its_spin_eV": 0.51, "hole_mass_mₑ": 11, "hole_masses_by_direction_mₑ": {"in the ab plane": 8.1, "along c": 28}, "hole_density_of_states_mass_mₑ": 19, "effective_density_of_valence_states_at_300_K_per_cm3": 2.1e+21, "valence_top_at": "near k = (0, 0, 0.43)", "distance_to_the_next_valence_band_of_its_spin_eV": 0.0}, "ground_state": {"method": "r²SCAN", "program": "dft", "energy_above_hull_meV_per_atom": 15, "magnetic_order": "antiferromagnetic"}, "notes_on_the_results": {"notes": ["The valence band comes within 0.02 eV of its top at Γ too."]}, "run_times": {"this_property": ["r²SCAN single point with band energies, 6 runs (20 atoms, 128 k-points, spin-polarised): from 17 s (bands at 1 k-point) to 2.0 min (bands at 320 k-points) on 16 vCPUs (AMD EPYC), summing to 6.9 min.", "BoltzTraP2, band interpolation and Boltzmann transport (20 atoms, 18 bands, 394 irreducible k-points): 7 s on 4 vCPUs (Intel Xeon).", "Together these used 1.8 vCPU-hours."]}}